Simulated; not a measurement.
{"formula": "Ba3SrSn12", "space_group": "Pmm2", "property": "relaxed structure and formation energy", "method": {"name": "r²SCAN", "program": "dft", "known_error": "On alloys and other crystals with few anions or none in our tests, it missed measured formation enthalpies by 0.05 eV per atom and volumes by 1.5% on average. Its competing phases and elements may have used any of our builds. Put on one zero, their energies agreed within 0.13 meV per atom in nine of ten, but about one magnetic run in fifty ended in another state."}, "notes": ["A learned potential took the relaxation's first steps, and DFT finished it. No distortion of lower symmetry was looked for, except any that an order of spins or orbitals brings, so the crystal may be unstable against one.", "The values with spin–orbit coupling rest on a further run, with no atom moved. All the others leave it out.", "The hull is built from a list of measured and predicted phases of these elements, in the same method. Most of those were relaxed by a learned potential and then loosely by DFT, which in a few left the potential's cell as it was.", "The states at the Fermi level are averaged over about 0.1 eV.", "A label such as Ba1 counts that element's sites, in the structure's order.", "The formation energy is relative to bcc Ba, fcc Sr (ferromagnetic in r²SCAN, unlike the real metal; the moments lower that metal by about 8 meV per Sr atom) and grey Sn.", "Our list of phases has no other structure of this formula, so none was compared.", "The relaxed crystal is itself among the listed phases, one from the Materials Project.", "r²SCAN puts grey tin, the reference for Sn, about 0.1 eV per atom too far below white tin, the metal (against the real difference in Mehl et al., arXiv:2010.07168). So a metal's formation energy can be about 0.1 eV too high for each Sn atom, as our fit to measured intermetallics also finds, with a wide scatter. That changes its energy above the hull only where elemental Sn is a competing phase."], "structure": {"cell": {"a": 5.603, "b": 7.268, "c": 12.588}, "sites": [["Ba", "1a", 0, 0, 0], ["Ba", "1b", 0, 0.5, 0.5003], ["Ba", "1c", 0.5, 0, 0.6663], ["Sr", "1d", 0.5, 0.5, 0.1669], ["Sn", "1a", 0, 0, 0.4673], ["Sn", "1b", 0, 0.5, 0.9769], ["Sn", "1c", 0.5, 0, 0.1912], ["Sn", "1d", 0.5, 0.5, 0.6987], ["Sn", "2g", 0, 0.2112, 0.2604], ["Sn", "2g", 0, 0.2936, 0.7676], ["Sn", "2h", 0.5, 0.2094, 0.3986], ["Sn", "2h", 0.5, 0.2924, 0.9067]], "relaxed_in": "r²SCAN", "before_relaxation": {"source": "a calculated one from the Materials Project", "space_group": "Pmm2", "cell": {"a": 5.341, "b": 7.354, "c": 12.98}, "sites": [["Ba", "1a", 0, 0, 0], ["Ba", "1b", 0, 0.5, 0.4991], ["Ba", "1c", 0.5, 0, 0.6654], ["Sr", "1d", 0.5, 0.5, 0.166], ["Sn", "1a", 0, 0, 0.4738], ["Sn", "1b", 0, 0.5, 0.9785], ["Sn", "1c", 0.5, 0, 0.1895], ["Sn", "1d", 0.5, 0.5, 0.6904], ["Sn", "2g", 0, 0.218, 0.26], ["Sn", "2g", 0, 0.2875, 0.7626], ["Sn", "2h", 0.5, 0.2142, 0.4021], ["Sn", "2h", 0.5, 0.2878, 0.905]]}}, "values": {"formation_energy_eV_per_atom": -0.462, "energy_above_hull_meV_per_atom": 42, "cohesive_energy_eV_per_atom": 3.4, "band_gap_eV": 0.0, "states_at_fermi_level_per_eV_per_atom": 0.38, "unenhanced_sommerfeld_coefficient_mJ_per_K2_per_mol_of_atoms": 0.89, "density_g_per_cm3": 6.23, "volume_Å3_per_atom": 32.04, "magnetic_order": "none", "formation_energy_with_spin_orbit_eV_per_atom": -0.464, "band_gap_with_spin_orbit_eV": 0.0, "states_at_fermi_level_with_spin_orbit_per_eV_per_atom": 0.38, "dimensions_of_bonding": 3, "is_polar": true, "nearest_neighbours_Å": {"Sn–Sn": 3.0, "Sr–Sn": 3.6, "Ba–Sn": 3.62}, "neighbours": {"Ba1": "12 Sn at 3.62 to 3.71 Å [anticuboctahedron]", "Ba2 and Ba3": "12 Sn at 3.66 to 3.76 Å [distorted anticuboctahedron]", "Sr": "12 Sn at 3.60 to 3.69 Å [anticuboctahedron]", "Sn1, Sn4 and Sn6": "6 Sn at 3.00 to 3.30 Å and 4 Ba at 3.62 to 3.76 Å", "Sn2, Sn3 and Sn5": "6 Sn at 3.02 to 3.31 Å, 2 Ba at 3.62 to 3.69 Å and 2 Sr at 3.65 to 3.69 Å", "Sn7 and Sn8": "6 Sn at 3.02 to 3.30 Å, 1 Sr at 3.60 to 3.61 Å and 3 Ba at 3.70 to 3.73 Å"}, "lowest_mixture_of_other_formulas": [{"formula": "BaSn2", "space_group": "P-3m1", "share_of_atoms": 0.562, "formation_energy_eV_per_atom": -0.696, "structure_is_from": "the Materials Project"}, {"formula": "Sn", "share_of_atoms": 0.25}, {"formula": "SrSn2", "space_group": "P6_3mc", "share_of_atoms": 0.188, "formation_energy_eV_per_atom": -0.604, "structure_is_by_analogy": true}], "energy_above_that_mixture_meV_per_atom": 42}, "notes_on_the_results": {"notes": ["No moments survive from a start with parallel spins."]}, "run_times": {"relaxation_and_ground_state": ["The learned potential PET-MAD, first guess at the structure, which DFT may not use (16 atoms): 13 s on 4 vCPUs (AMD EPYC).", "r²SCAN single point, 2 runs (16 atoms): 36 s (105 k-points, light settings) and 53 s (16 k-points, spin-polarised) on 4 vCPUs (AMD EPYC).", "r²SCAN single point, 2 runs (16 atoms): 19 s (105 k-points, spin-polarised, light settings) and 21 s (180 k-points) on 16 vCPUs (AMD EPYC).", "r²SCAN relaxation, 2 runs (16 atoms): 33 s (105 k-points, 6 steps) and 62 s (180 k-points, 7 steps) on 16 vCPUs (AMD EPYC).", "r²SCAN single point with band energies (16 atoms, 108 k-points, bands at 108 k-points): 59 s on 16 vCPUs (AMD EPYC).", "r²SCAN single point with density of states (16 atoms, 40 k-points, 320-point k-mesh for the density of states): 25 s on 16 vCPUs (AMD EPYC).", "r²SCAN+SOC single point with density of states (16 atoms, 40 k-points, 320-point k-mesh for the density of states): 84 s on 16 vCPUs (AMD EPYC).", "Together these used 88 vCPU-minutes."]}}